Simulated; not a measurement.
{"formula": "Rb2HgZn2Se4", "space_group": "C2/m", "property": "band gap", "method": {"name": "HSE06, without phonons or spin–orbit coupling, but for the values that name the coupling", "program": "dft", "known_error": "In our tests on 150 semiconductors to which it gave 1 to 4 eV, HSE06 missed the measured gap by 0.3 eV on average, and was up to about 1 eV too narrow in ionic ones."}, "notes": ["The change that spin–orbit coupling makes to the gap is from HSE06 made self-consistent with it."], "structure": {"cell": {"a": 16.622, "b": 4.037, "c": 7.725, "beta": 108.99}, "sites": [["Rb", "4i", 0.1246, 0, 0.529], ["Hg", "2a", 0, 0, 0], ["Zn", "4i", 0.3253, 0, 0.0126], ["Se", "4i", 0.2169, 0, 0.1843], ["Se", "4i", 0.4712, 0, 0.2185]], "relaxed_in": "r²SCAN+rVV10", "starting_structure": "a calculated one from the Alexandria database"}, "values": {"band_gap_eV": 1.54, "gap_type": "direct", "valence_top_at": "Γ", "conduction_bottom_at": "Γ", "least_direct_gap_eV": 1.54, "band_gap_with_spin_orbit_eV": 1.53, "least_direct_gap_with_spin_orbit_eV": 1.53}, "ground_state": {"method": "r²SCAN+rVV10", "program": "dft", "energy_above_hull_meV_per_atom": 39, "band_gap_eV": 1.14, "band_gap_with_spin_orbit_eV": 1.13, "magnetic_order": "none"}, "run_times": {"this_property": ["HSE06 single point with band energies (9 atoms, 80 k-points, bands at 3 k-points): 36 s on 16 vCPUs (Intel Xeon).", "HSE06 single point (9 atoms, 16 k-points): 8 s on 16 vCPUs (Intel Xeon).", "HSE06+SOC single point (9 atoms, 16 k-points): 75 s on 16 vCPUs (Intel Xeon).", "Together these used 32 vCPU-minutes."]}}